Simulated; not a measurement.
{"formula": "CrCo5Al6", "space_group": "Cmmm", "property": "Bader charges", "method": {"name": "r²SCAN, with Bader's analysis of the density", "program": "our DFT code", "known_error": "In our tests on over 100 crystals, our DFT code's and VASP's mean charges of an element differed by 0.01 e in the median, and by about 0.3 e at most, in perchlorates, where our DFT code's match a calculation with all the electrons."}, "notes": ["Sites are numbered by element in the order of the structure's list, and are given only where an element's atoms differ by 0.05 e or more.", "A Bader charge is not an oxidation state: in a salt it's usually smaller, and in an alloy it also counts how the atoms share the space.", "Our own script averages the atoms' charges, and gives any maximum of the density on a bond between two like atoms of a non-metal or metalloid to those atoms.", "Electrons between the atoms, as in an electride, count as an atom's unless the density has a maximum there.", "The remaining notes are on the crystal's structure and ground state.", "r²SCAN puts the magnetic metals Cr, Fe and Co too low in energy beside many of their compounds, so one that has been made can seem unstable, most of all where that element is among its competing phases.", "r²SCAN can give a metal moments that are too large, or that the real one lacks, and can choose the wrong order."], "structure": {"cell": {"a": 4.081, "b": 12.257, "c": 5.684}, "sites": [["Cr", "2a", 0, 0, 0], ["Co", "2d", 0, 0, 0.5], ["Co", "4i", 0, 0.3362, 0], ["Co", "4j", 0, 0.3339, 0.5], ["Al", "4l", 0, 0.5, 0.2632], ["Al", "8n", 0, 0.1716, 0.2551]], "relaxed_in": "r²SCAN", "starting_structure": "a calculated one from the Alexandria database"}, "values": {"mean_charges_e": {"Cr": -0.41, "Co": -2.12, "Al": 1.84}, "charges_of_unlike_sites_e": {"Co1": -2.33, "Co2": -2.11, "Co3": -2.04, "Al1": 1.8, "Al2": 1.86}, "mean_basin_volumes_Å3": {"Cr": 14.5, "Co": 18.6, "Al": 5.8}}, "ground_state": {"method": "r²SCAN", "program": "our DFT code", "energy_above_hull_meV_per_atom": 34, "magnetic_order": "ferrimagnetic"}, "run_times": {"this_property": ["Our DFT code, r²SCAN single point with Bader charges (12 atoms, 576 k-points, spin-polarised): 82 s on 16 vCPUs (AMD EPYC)."]}}